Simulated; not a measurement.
{"formula": "Al6Ge5", "space_group": "R-3c", "property": "band gap's change with temperature", "method": {"name": "the non-adiabatic theory of Allen, Heine and Cardona, with r²SCAN's electrons and harmonic phonons from displaced atoms in a supercell, and a learned potential's thermal expansion", "program": "VASP 6.6.1, with our DFT code for the Born charges, the electronic permittivity and the expansion's effect on the gap; UPET 0.3.1 for the learned potentials; phonopy 4.13.0 to test the phonons; and our own scripts for the force constants, the longest polar waves, Fröhlich's estimate and the expansion", "known_error": "In our tests on tetrahedral group IV, III–V and II–VI semiconductors, 12 slopes near 300 K were typically 12% off measurement, mostly too gentle, and 15 zero-point shifts 40% off (most against the values in Miglio et al., arXiv:2011.12765), mostly too large in size, but other crystals may err far more: in LiH the method missed nearly all of the gap's measured fall from 0 to 300 K."}, "notes": ["Each shift, and each change of the cell, is from the static crystal, whose atoms are at rest. A band edge's shift is positive upward in energy. The edges' wave vectors are the ground state's, and a real or warm crystal may order its valleys otherwise. Excitons, spin–orbit coupling and the phonons' anharmonicity are left out.", "The thermal expansion is by the quasi-harmonic approximation to first order, in the learned potential PET-OMAD, on a structure that the potential relaxed and DFT didn't. Its strains are put on the cell that is given, and DFT gives their effect on the gap.", "Such potentials' expansions are typically 10 to 20% off measurement, and sometimes far more, and they often err on which axis expands more.", "The phonons were calculated in one supercell, of 44 atoms and with one wave vector for its electrons, and interpolated to a mesh of 10×10×10, with a correction for longer polar waves.", "Fröhlich's binding, αħω, is what the field of the polar phonons alone would give a carrier at its band edge, and is only for comparison. Its mass is the square of the mean of √m over directions and over the edge's bands, a polar phonon's energy from the edge.", "A band edge's k is in the reciprocal vectors of the cell that is given.", "The gap at 300 K is the ground state's gap plus the shift, so it has that gap's error."], "caution": "Some of these results are doubtful; see the notes after them.", "values": {"slope_at_300_K_meV_per_K": -0.49, "zero_point_shift_meV": -66, "shift_at_300_K_meV": -173, "change_from_0_to_300_K_meV": -107, "band_gap_at_300_K_in_r²SCAN_eV": 0.51, "by_vibrations_at_a_fixed_lattice": {"slope_at_300_K_meV_per_K": -0.42, "zero_point_shift_meV": -57, "shift_at_300_K_meV": -150}, "by_thermal_expansion": {"slope_at_300_K_meV_per_K": -0.07, "zero_point_shift_meV": -9, "shift_at_300_K_meV": -23}, "valence_edge_at_a_fixed_lattice": {"at": "Γ", "slope_at_300_K_meV_per_K": 0.17, "zero_point_shift_meV": 17, "shift_at_300_K_meV": 56}, "conduction_edge_at_a_fixed_lattice": {"at": "a point near k = (0.32, 0.36, 0.18)", "slope_at_300_K_meV_per_K": -0.25, "zero_point_shift_meV": -40, "shift_at_300_K_meV": -94}, "frohlich_coupling": {"hole": 0.2, "electron": 0.12}, "frohlich_binding_meV": {"hole": 4, "electron": 3}, "frohlich_mass_m_e": {"hole": 0.47, "electron": 0.23}, "mean_electronic_permittivity": 27.4, "mean_static_permittivity": 37.6, "mean_polar_phonon_meV": 20, "mean_phonon_meV": 25, "rms_displacement_along_one_axis_pm": {"Al": {"0 K": 5.8, "300 K": 10.8}, "Ge": {"0 K": 4.4, "300 K": 9.8}}, "volume_change_in_a_learned_potential_percent": {"0 K": 0.56, "300 K": 0.96}, "axes_change_at_300_K_in_a_learned_potential_percent": {"a": 0.26, "c": 0.44}}, "structure": {"cell": {"a": 11.456, "c": 11.665}, "sites": [["Al", "36f", 0.0763, 0.2388, 0.4091], ["Ge", "12c", 0, 0, 0.1435], ["Ge", "18e", 0.3498, 0, 0.25]], "relaxed_in": "r²SCAN", "starting_structure": "a calculated one from the Materials Project"}, "ground_state": {"method": "r²SCAN", "program": "our DFT code", "energy_above_hull_meV_per_atom": 47, "band_gap_eV": 0.68, "magnetic_order": "none"}, "notes_on_the_results": {"notes": ["A second learned potential, PET-MAD, gives its own expansion, likewise of a structure that it relaxed, which moves the gap by −4 meV at 0 K and −5 meV at 300 K, with a slope of −0.013 meV/K.", "Halving that mesh moves the shifts at 0 and 300 K by 7 and 9 meV, and the slope by 0.01 meV/K.", "The conduction edge's shift was taken 0.09 Å⁻¹ from it, at the nearest point that the sums' meshes hold, which makes it less sure.", "In VASP's runs for the vibrations, the gap between the wave vectors of the ground state's edges is 0.67 eV before any shift.", "The remaining notes are on the crystal's structure and ground state.", "At its size, the gap in r²SCAN is typically 20 to 40% too narrow, by our tests, and can be under half the real one."]}, "run_times": {"this_property": ["Our DFT code, r²SCAN single point, 8 runs (22 atoms): from 11 s (54 k-points) to 18 s (100 k-points) on 4 vCPUs (AMD EPYC), summing to 1.9 min.", "Our DFT code, r²SCAN DFPT permittivity and Born charges with their ground state (22 atoms, 54 k-points, 250-point k-mesh for the density and further k-points of its own for the field's response): 2.0 min on 16 vCPUs (AMD EPYC).", "The learned potential PET-OMAD, relaxation, and quasi-harmonic phonons in supercells (22-atom unit cell): 3.2 min on 4 vCPUs (Intel Xeon).", "Our DFT code, r²SCAN single point with band energies, 7 runs (22 atoms, 54 k-points, bands at 27 k-points): 7 to 14 s each on 16 vCPUs (AMD EPYC), summing to 71 s.", "Our DFT code, r²SCAN single point with band energies (22 atoms, 54 k-points, bands at 1 k-point): 9 s on 4 vCPUs (AMD EPYC).", "The learned potential PET-MAD, relaxation, and quasi-harmonic phonons in supercells (22-atom unit cell): 4.1 min on 4 vCPUs (AMD EPYC)."]}}